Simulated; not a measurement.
{"formula": "Y3Ni7B2", "space_group": "P6_3/mmc", "property": "orbital make-up of the electronic states", "method": {"name": "r²SCAN, with Löwdin's projections of the states", "program": "our DFT code", "known_error": "In our tests on 61 crystals, our DFT code and VASP agreed within 0.05 eV on a centre and 1 point on a share nine times in ten, but another choice of orbitals often changes a share by 10 to 60% of itself, and typically moves a centre by 0.1 eV, or by 0.3 for an early metal's d and 0.7 for a metal's p."}, "notes": ["Our DFT code projects the states on free atoms' orbitals, made orthogonal by Löwdin's method, and our own script averages over energy, so counts and shares are approximate.", "A shell's centre is the mean energy of the middle 80% of its filled states, over all its element's atoms, and its marks are the means around their 10% and 90% points. Its count includes its share of the bonds, so a formally empty shell has one too.", "Energies are from the Fermi level, and states are counted down to −12 eV, or −17 for Y 4d and B 2p. A shell may have gaps between its marks, so its centre is a mean and needn't be a level. Weight in a distant band can pull a mark far out, and the centre too.", "Densities of states are of both spins, and are converged to about 5%, except beside narrow peaks and in dips. Those at the Fermi level are averaged over about 0.1 eV, so beside a steep edge they take in its tail.", "The rest of the states lies in shells that aren't named, such as most elements' outer s, or in no orbital, as between the atoms. Most metals' empty p shells aren't projected on, so their neighbours' counts and shares take in part of that weight.", "The d shell of Y is wide enough to take in part of the neighbours' states, so its weight in the filled states and at the Fermi level can be too high."], "values": {"filled_shells": {"Y 4d": {"electrons_per_atom": 2.3, "centre_eV": -2.71, "lower_mark_eV": -5.6, "upper_mark_eV": -0.7}, "Ni 3d": {"electrons_per_atom": 8.8, "centre_eV": -2.39, "lower_mark_eV": -4.0, "upper_mark_eV": -1.2}, "B 2p": {"electrons_per_atom": 2.7, "centre_eV": -4.43, "lower_mark_eV": -6.5, "upper_mark_eV": -1.3}}, "states_at_the_fermi_level_per_eV_per_atom": 0.49, "mean_states_per_eV_per_atom_in_ranges_from_the_fermi_level": {"−1.5 to 0 eV": 0.75, "−0.3 to 0 eV": 0.35, "0 to 0.3 eV": 0.56, "0 to 1.5 eV": 0.68}, "shares_at_the_fermi_level_percent": {"Ni 3d": 51, "Y 4d": 23, "B 2p": 10, "the rest": 16}, "states_at_the_fermi_level_per_eV_per_atom_of_its_element": {"Y 4d": 0.46, "Ni 3d": 0.43, "B 2p": 0.3}}, "structure": {"cell": {"a": 5.06, "c": 14.189}, "sites": [["Y", "2c", "1/3", "2/3", 0.25], ["Y", "4f", "1/3", "2/3", 0.0318], ["Ni", "2a", 0, 0, 0], ["Ni", "12k", 0.1652, 0.3304, 0.6498], ["B", "2b", 0, 0, 0.25], ["B", "2d", "1/3", "2/3", 0.75]], "relaxed_in": "r²SCAN", "starting_structure": "a calculated one from the Materials Project"}, "ground_state": {"method": "r²SCAN", "program": "our DFT code", "energy_above_hull_meV_per_atom": 0, "magnetic_order": "none"}, "notes_on_the_results": {"notes": ["Within 1.5 eV of the Fermi level the density of states, per eV and atom and averaged over about 0.1 eV, is highest (2.23) at the lower end of that range. Within 1.5 eV of the Fermi level it is lowest (0.32) at −0.25 eV."]}, "run_times": {"this_property": ["Our DFT code, r²SCAN single point with density of states (24 atoms, 192 k-points, 1,125-point k-mesh for the density of states): 35 s on 16 vCPUs (AMD EPYC)."]}}